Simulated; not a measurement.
{"formula": "SrAg2O2", "space_group": "I4_1/amd", "property": "electric field gradients and quadrupole couplings", "method": {"name": "r²SCAN", "program": "dft", "known_error": "In our tests on 74 crystals, 83 quadrupole couplings of various elements lay typically 10% from the measured ones, and within 25% four times in five, though small ones can be far off."}, "notes": ["The gradients are for atoms at rest. Vzz is the tensor's principal value of largest size. A coupling is the size of eQVzz/h, for the isotope's tabulated quadrupole moment Q (Stone, IAEA, INDC(NDS)-0833, 2021).", "The remaining notes are on the crystal's structure and ground state.", "r²SCAN puts Cu's and Ag's filled d levels too high, so such a compound's gap is typically 0.8 to 1.5 eV too narrow, and can close."], "structure": {"origin_choice": 2, "cell": {"a": 5.613, "c": 10.589}, "sites": [["Ag", "8c", 0, 0, 0], ["Sr", "4b", 0, 0.25, 0.375], ["O", "8e", 0, 0.25, 0.1464]], "relaxed_in": "r²SCAN", "starting_structure": "a calculated one, made by putting other elements into a structure from the Materials Project or the Crystallography Open Database and relaxing it with the learned potential PET-OMat"}, "values": {"sites": {"Ag": {"Vzz_1e21_V_per_m2": -20.5, "asymmetry": 0.47}, "Sr": {"Vzz_1e21_V_per_m2": -11.6, "asymmetry": 0.0, "isotope": "87Sr", "quadrupole_coupling_size_MHz": 85.8, "highest_NQR_line_MHz": 14.3}, "O": {"Vzz_1e21_V_per_m2": -5.12, "asymmetry": 0.29, "Vzz_axis": "at right angles to c", "isotope": "17O", "quadrupole_coupling_size_MHz": 3.17, "highest_NQR_line_MHz": 0.936}}}, "ground_state": {"method": "r²SCAN", "program": "dft", "energy_above_hull_meV_per_atom": 49, "magnetic_order": "none"}, "notes_on_the_results": {"notes": ["By Löwdin's projections, O's p orbital along the axis of Vzz holds 1.76 electrons, and the two across it 1.64 each on average. These counts move charge from anions to cations, so they compare only between sites with like neighbours, and to about 0.03 electron. In our tests an imbalance of under 0.2 electron followed the gradient poorly.", "The remaining notes are on the crystal's structure and ground state.", "The crystal's relaxation began in space group C2/c with 10 atoms in the primitive cell, and ended within 0.03 Å of the higher symmetry of space group I4_1/amd."]}, "run_times": {"this_property": ["r²SCAN single point with electric field gradients (10 atoms, 245 k-points): 16 s on 4 vCPUs (AMD EPYC).", "r²SCAN single point (10 atoms, 245 k-points): 26 s on 4 vCPUs (AMD EPYC).", "Together these used 2.8 vCPU-minutes."]}}